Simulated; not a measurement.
{"title": "On HfF₄(100), one Hf atom takes 1 hfac in exchange for the surface's halide", "sort": "ligand exchange", "process": "A model of a step in thermal atomic layer etching. Materials and reagents are varied systematically, so this pair needn't be a known or workable etch.", "surface": "HfF₄(100). The reacting atom is one of the top Hf atoms, chosen for its low coordination. It starts with 6 F as neighbours, of which 1 F is terminal.", "notation": "Each energy is that of its equation's right side less the left, so it's negative where energy is released. What isn't in square brackets is a gas. hfac is hexafluoroacetylacetonate.", "series": [{"series": "On fluorides and fluorinated surfaces, a metal atom takes 1 hfac in exchange for the surface's halide", "what_changes": "the surface", "here": "HfF₄(100)"}, {"series": "On surfaces of HfF₄, a metal atom takes 1 hfac in exchange for the surface's halide", "what_changes": "the face or the site", "here": "HfF₄(100)"}, {"series": "On HfF₄(100), one Hf atom takes 1 of an anionic ligand in exchange for the surface's halide", "what_changes": "the ligand", "here": "hfac"}, {"series": "On HfF₄(100), one Hf atom takes one hfac after another", "what_changes": "their number", "here": 1}], "method": {"slab": "The slab was cut from the crystal, at r²SCAN+rVV10's lattice, as a stoichiometric and nonpolar one whose ending the learned potential PET-MAD chose. Both its sides were relaxed in r²SCAN+rVV10 before its lowest atoms were held. For this record DFT relaxed all but the 54 held atoms of the slab's 160 (Hf₃₂F₁₂₈), in a periodic cell of 12.51 by 12.51 Å at 104° (1.52 nm²) that is 32.5 Å high.", "dft": "Plane-wave PAW DFT in our DFT code, with a cutoff of 570 eV (around which the plane waves fade out), the Γ point alone, Gaussian smearing of 0.02 eV and a dipole correction. Each gas is one molecule in a box, at the same cutoff. Structures were converged on r²SCAN+rVV10's own forces, to 0.03 eV/Å unless a doubt says otherwise, by our optimiser, in which a learned potential only chooses the next point. Each energy is then a single point with a search for lower electronic states, magnetic ones included. The values in HSE06-D3(BJ), rev-vdW-DF2, RPBE and ωB97M-V are such single points on r²SCAN+rVV10's structures, and not those methods' own minima or saddles. RPBE has no dispersion term, so can put a state that dispersion binds, as it does a large adsorbed molecule, far too high.", "search": "Each changed surface was searched with the potential PET-MAD-S 1.6, learned from r²SCAN without spin, with D3(BJ) added, in 144 to 480 relaxations from random starts, short hot dynamics, ligands placed anew and hops of anions. Only forms in which every ligand is whole and bonded to the reacting atom, and no other metal atom has moved by over 1.6 Å, were counted. Those counts include a deeper search, from new starts and with more moves of anions, for the surface without its Hf atom and 4 F. The vacancy was also searched without the limit on moves, which gained 0.1 eV at most. Molecules' shapes and spins were searched with the learned potential OrbMol-v2. DFT relaxed the lowest one or few of each, and its own lowest is given. A lower form may exist.", "crystal": "The bulk crystal is HfF₄ in the space group C2/c, relaxed in r²SCAN+rVV10, with a 3×3×4 mesh of k-points."}, "known_errors": ["This sort missed our check against the temperatures at which chlorosilanes and TiCl₄ begin to etch fluoride powders, which tests only an order. Over 17 cases, the energy of an atom's whole removal from one flat face in r²SCAN+rVV10 put 28 of 38 like pairs (74%) in the measured order, where the mark was 75% and chance gives 50%. Those cases rest on seven slabs, and no other ligand or sort of surface was tested.", "A search with twice the effort and another seed led DFT to a form of one of the changed surfaces over 0.1 eV lower in 11 of 46 repeated cases (by up to 1.33 eV). Those repeats were made without any deeper search. On halides, slabs with 1.5 to 2.1 times the atoms changed 12 cases' energies by 0.076 eV on average (2.1% of their mean size), and by at most 0.22. VASP, on the same structures and where it found the same total moments, changed 26 cases' energies by 0.035 eV on average (1.3% of their mean size), and by at most 0.18. A finer k-mesh changed 24 cases' energies by 0.007 eV on average (0.2% of their mean size), and by at most 0.08.", "With two or more ligands on the atom, one search alone can miss a far lower form. ", "Molecules and crystals passed our check of the changes between like cases, against measured or tabulated enthalpies, which include the vibrations that these energies lack. r²SCAN+rVV10's mean errors, with their shares of the enthalpies' mean size, were 0.17 eV (5%) for 19 sublimations of halides, 0.10 eV (9%) for 13 gaseous dimers and adducts, 0.31 eV (33%) for 9 gas reactions that each exchange two to four F for Cl (half of it from InF₃ alone) and 0.33 eV (35%) for 4 reactions that form gaseous acetylacetonates. In the first two groups its values mostly lie above the enthalpies. On r²SCAN+rVV10's structures the four shares were 4, 8, 50 and 52% in HSE06-D3(BJ); 11, 10, 39 and 46% in rev-vdW-DF2; 43, 42, 41 and 53% in RPBE; 4, 5, 35 and 24% in ωB97M-V.", "Energies are electronic ones, extrapolated to no smearing, with no zero-point, thermal or entropy terms and no spin–orbit coupling. They hold for this slab and coverage, and the slab's size wasn't varied for this case.", "These are differences between minima. No barrier was calculated, nor any decomposition of the ligands, and each gas is the one written molecule, though some would condense or form larger ones."], "values": [{"quantity": "energy to take up the last ligand from its acid", "definition": "[the starting surface] + Hhfac → [the surface with 1 hfac on its Hf atom and 1 F fewer] + HF", "eV": {"r²SCAN+rVV10": -0.82, "HSE06-D3(BJ)": -0.67, "rev-vdW-DF2": -0.48, "RPBE": 0.56, "ωB97M-V": -0.87}, "agreement": "The 4 methods with dispersion agree on the sign, and span 0.39 eV, or 48% of r²SCAN+rVV10's value. RPBE, without dispersion, has the opposite sign to r²SCAN+rVV10."}, {"quantity": "energy for the atom to leave with its ligands", "definition": "[the surface with 1 hfac on its Hf atom and 1 F fewer] → [the surface without its Hf atom and 4 F] + HfF₃(hfac)", "eV": {"r²SCAN+rVV10": 4.33, "HSE06-D3(BJ)": 3.79, "rev-vdW-DF2": 3.16, "RPBE": 0.45, "ωB97M-V": 4.38}, "agreement": "The 4 methods with dispersion agree on the sign, and span 1.22 eV, or 28% of r²SCAN+rVV10's value. RPBE, without dispersion, has the same sign as r²SCAN+rVV10."}, {"quantity": "energy for the atom to leave as its plain halide", "definition": "[the starting surface] → [the surface without its Hf atom and 4 F] + HfF₄", "eV": {"r²SCAN+rVV10": 3.65, "HSE06-D3(BJ)": 3.23, "rev-vdW-DF2": 2.69, "RPBE": 0.81, "ωB97M-V": 3.69}, "agreement": "The 4 methods with dispersion agree on the sign, and span 1.00 eV, or 27% of r²SCAN+rVV10's value. RPBE, without dispersion, has the same sign as r²SCAN+rVV10."}, {"quantity": "energy of the whole removal from this site", "definition": "[the starting surface] + Hhfac → [the surface without its Hf atom and 4 F] + HfF₃(hfac) + HF", "eV": {"r²SCAN+rVV10": 3.51, "HSE06-D3(BJ)": 3.11, "rev-vdW-DF2": 2.68, "RPBE": 1.01, "ωB97M-V": 3.51}, "agreement": "The 4 methods with dispersion agree on the sign, and span 0.83 eV, or 24% of r²SCAN+rVV10's value. RPBE, without dispersion, has the same sign as r²SCAN+rVV10."}, {"quantity": "energy of the whole removal from the bulk crystal", "definition": "[one Hf atom's share of the bulk crystal] + Hhfac → HfF₃(hfac) + HF", "eV": {"r²SCAN+rVV10": 2.59, "HSE06-D3(BJ)": 2.27, "rev-vdW-DF2": 1.96, "RPBE": 0.69, "ωB97M-V": 2.6}, "agreement": "The 4 methods with dispersion agree on the sign, and span 0.64 eV, or 25% of r²SCAN+rVV10's value. RPBE, without dispersion, has the same sign as r²SCAN+rVV10."}], "states": {"about": "All of these are r²SCAN+rVV10's, unless a key names another method. An atom's number is its place in the cell, and a bonded neighbour is any atom within about 1.3 times the sum of the covalent radii. A slab's gap and edges are those of the whole thin slab at its k-points, surface states and underside included, so they aren't the material's own. Where a molecule has no bound empty level, its LUMO is a state of its box. The dipole is the whole cell's, and is positive where its positive end is on top. Numbers differ from state to state. Positions are those of the reacting atom, its ligands and their bonded neighbours, or of the atoms around a vacancy, with the vacuum along +z.", "each": [{"state": "the starting surface", "formula": "Hf₃₂F₁₂₈", "bonded_neighbours_Å": {"Hf30": "F148 1.87, F128 2.01, F134 2.02, F117 2.02, F139 2.04, F109 2.11"}, "bonds_that_tie_it_to_the_surface_Å": {"Hf30": [2.01, 2.02, 2.02, 2.04, 2.11]}, "bader_charges_e": {"Hf30": 2.91}, "gap_eV": {"r²SCAN+rVV10": 6.05, "HSE06-D3(BJ)": 7.61}, "band_edges_from_the_vacuum_eV": {"r²SCAN+rVV10": {"highest_filled": -10.83, "lowest_empty": -4.78}, "HSE06-D3(BJ)": {"highest_filled": -11.99, "lowest_empty": -4.38}}, "dipole_e_Å": 0.0, "positions_Å": "Hf30 4.20 6.51 17.83; F109 5.38 6.00 16.17; F117 4.10 4.52 18.15; F128 5.95 7.34 18.35; F134 3.69 8.34 17.14; F139 2.76 6.08 16.46; F148 3.32 6.80 19.46"}, {"state": "the surface with 1 hfac on its Hf atom and 1 F fewer", "formula": "Hf₃₂C₅HO₂F₁₃₃", "other_starts_relaxed_by_dft_lie_higher_by_eV": [0.07, 0.26, 0.43], "bonded_neighbours_Å": {"Hf30": "F133 2.03, F127 2.04, F109 2.05, F147 2.06, F138 2.09, O172 2.08, O160 2.09"}, "bonds_that_tie_it_to_the_surface_Å": {"Hf30": [2.03, 2.04, 2.05, 2.06, 2.09]}, "ligands'_bonds_to_metal_atoms_Å": ["hfac: O160–Hf30 2.09, O172–Hf30 2.08"], "rise_from_its_starting_place_Å": 0.02, "bader_charges_e": {"Hf30": 2.9, "O160": -1.22, "O172": -1.21, "sum over the ligands": -0.62}, "gap_eV": {"r²SCAN+rVV10": 3.59, "HSE06-D3(BJ)": 4.45}, "band_edges_from_the_vacuum_eV": {"r²SCAN+rVV10": {"highest_filled": -8.46, "lowest_empty": -4.87}, "HSE06-D3(BJ)": {"highest_filled": -8.99, "lowest_empty": -4.54}}, "dipole_e_Å": 0.51, "positions_Å": "Hf30 4.24 6.52 17.85; F109 5.41 5.97 16.25; F127 5.82 7.80 18.07; F133 3.53 8.32 17.22; F138 2.84 6.07 16.36; F147 3.97 4.49 18.01; O160 2.54 6.60 19.06; C161 2.27 5.94 20.11; C162 0.79 5.94 20.51; F163 0.01 5.98 19.43; F164 0.54 7.03 21.25; F165 0.48 4.86 21.23; C166 3.19 5.33 20.95; C167 4.55 5.46 20.71; C168 5.57 4.93 21.71; F169 6.28 5.95 22.21; F170 4.98 4.30 22.73; F171 6.40 4.09 21.11; O172 5.06 6.04 19.70; H173 2.85 4.80 21.83"}, {"state": "Hhfac", "formula": "C₅H₂O₂F₆", "bonded_neighbours_Å": {"H1": "O14 1.01"}, "bader_charges_e": {"H1": 0.65, "O14": -1.16}}, {"state": "HF", "formula": "HF", "bonded_neighbours_Å": {"H1": "F2 0.92"}, "bader_charges_e": {"H1": 0.72, "F2": -0.72}}, {"state": "the surface without its Hf atom and 4 F", "formula": "Hf₃₁F₁₂₄", "other_starts_relaxed_by_dft_lie_higher_by_eV": [0.05, 0.13, 0.31], "bonded_neighbours_Å": {"F136": "Hf30 1.91", "F115": "Hf24 1.88", "Hf21": "F126 1.88, F138 1.89, F108 2.01, F109 2.11, F125 2.13, F112 2.14", "Hf24": "F115 1.88, F140 1.89, F141 2.03, F116 2.07, F121 2.11, F130 2.13", "Hf29": "F143 1.86, F129 2.03, F123 2.05, F128 2.06, F127 2.06, F137 2.08", "Hf22": "F52 2.02, F50 2.03, F112 2.04, F53 2.04, F45 2.08, F118 2.08, F111 2.09", "F126": "Hf21 1.88", "Hf25": "F139 1.88, F131 1.91, F122 2.13, F141 2.14, F117 2.15, F114 2.16, F108 2.20"}, "gap_eV": {"r²SCAN+rVV10": 5.8, "HSE06-D3(BJ)": 7.39}, "dipole_e_Å": -0.1, "positions_Å": "Hf21 -1.84 -3.47 17.81; Hf22 -2.16 -6.42 15.01; Hf24 2.93 2.53 17.92; Hf25 -0.41 0.39 17.89; Hf29 2.57 10.26 16.90; F115 2.97 4.06 19.01; F126 -1.27 -4.56 19.22; F136 2.88 6.15 16.21"}, {"state": "HfF₃(hfac)", "formula": "HfC₅HO₂F₉", "other_starts_relaxed_by_dft_lie_higher_by_eV": [0.0], "bonded_neighbours_Å": {"Hf1": "F4 1.89, F3 1.89, F2 1.90, O17 2.11, O5 2.18"}, "bader_charges_e": {"Hf1": 2.79, "F2": -0.7, "F3": -0.69, "F4": -0.69, "O5": -1.22, "O17": -1.23}, "homo_lumo_gap_eV": {"r²SCAN+rVV10": 3.58, "HSE06-D3(BJ)": 4.43}, "positions_Å": "Hf1 10.04 11.25 8.16; F2 9.08 12.62 9.05; F3 9.76 11.74 6.36; F4 11.80 11.60 8.76; O5 10.71 9.30 7.46; C6 10.38 8.11 7.67; C7 11.19 7.07 6.89; F8 12.49 7.19 7.19; F9 11.04 7.28 5.58; F10 10.81 5.82 7.17; C11 9.35 7.70 8.52; C12 8.62 8.64 9.22; C13 7.49 8.21 10.16; F14 7.35 6.88 10.20; F15 7.75 8.64 11.40; F16 6.34 8.74 9.76; O17 8.78 9.90 9.17; H18 9.13 6.65 8.64"}, {"state": "HfF₄", "formula": "HfF₄", "bonded_neighbours_Å": {"Hf1": "F5 1.89, F2 1.89, F4 1.89, F3 1.89"}, "bader_charges_e": {"Hf1": 2.78, "F5": -0.69}}]}, "run_times": ["r²SCAN+rVV10 relaxation in our DFT code, with the learned potential PET-MAD choosing the steps, 13 runs (155 to 173 atoms): 59 to 226 s each on 16 vCPUs (AMD EPYC).", "r²SCAN+rVV10 single point in our DFT code, with a search for lower electronic states, 13 runs (155 to 173 atoms): 144 to 355 s each on 16 vCPUs (AMD EPYC).", "search for low forms with the learned potential PET-MAD and D3(BJ), 3 runs (155 to 173 atoms): 2,423 to 5,680 s each on 16 vCPUs (AMD EPYC, Intel Xeon).", "search for low forms with the learned potential PET-MAD and D3(BJ), 3 runs (155 to 160 atoms): 2,916 to 3,122 s each on 32 vCPUs (AMD EPYC).", "rev-vdW-DF2 single point in our DFT code, with a search for lower electronic states, 4 runs (155 to 173 atoms): 68 to 99 s each on 16 vCPUs (AMD EPYC).", "RPBE single point in our DFT code, with a search for lower electronic states, 4 runs (155 to 173 atoms): 55 to 75 s each on 16 vCPUs (AMD EPYC).", "HSE06-D3(BJ) single point in our DFT code, with a search for lower electronic states, 3 runs (155 to 173 atoms): 26 to 30 s each on one H200.", "ωB97M-V single point in our DFT code, with a search for lower electronic states, 3 runs (155 to 173 atoms): 72 to 90 s each on one H200.", "search for a molecule's low forms with the learned potential OrbMol-v2, 4 runs (2 to 18 atoms): 16 to 82 s each on 8 vCPUs (AMD EPYC, Intel Xeon).", "r²SCAN+rVV10 relaxation of a molecule in our DFT code, with the learned potential OrbMol-v2 choosing the steps, 5 runs (2 to 18 atoms): 12 to 83 s each on 16 vCPUs (AMD EPYC).", "r²SCAN+rVV10 single point of a molecule in our DFT code, with a search for lower electronic states, 3 runs (15 to 18 atoms): 29 to 59 s each on 16 vCPUs (AMD EPYC).", "rev-vdW-DF2 single point of a molecule in our DFT code, with a search for lower electronic states, 2 runs (15 to 18 atoms): 20 to 29 s each on 16 vCPUs (AMD EPYC).", "RPBE single point of a molecule in our DFT code, with a search for lower electronic states, 2 runs (15 to 18 atoms): 13 to 22 s each on 16 vCPUs (AMD EPYC).", "HSE06-D3(BJ) single point of a molecule in our DFT code, with a search for lower electronic states, 3 runs (5 to 18 atoms): 11 to 19 s each on one H200.", "ωB97M-V single point of a molecule in our DFT code, with a search for lower electronic states, 2 runs (15 to 18 atoms): 22 to 31 s each on one H200.", "r²SCAN+rVV10 single point of a molecule in our DFT code, with a search for lower electronic states, 2 runs (2 to 5 atoms): 32 to 57 s each on 8 vCPUs (AMD EPYC).", "rev-vdW-DF2 single point of a molecule in our DFT code, with a search for lower electronic states, 2 runs (2 to 5 atoms): 18 to 22 s each on 8 vCPUs (AMD EPYC).", "RPBE single point of a molecule in our DFT code, with a search for lower electronic states, 2 runs (2 to 5 atoms): 9 to 11 s each on 8 vCPUs (AMD EPYC).", "HSE06-D3(BJ) single point of a molecule in our DFT code, with a search for lower electronic states (2 atoms): 19 s on 8 vCPUs (AMD EPYC).", "ωB97M-V single point of a molecule in our DFT code, with a search for lower electronic states (2 atoms): 66 s on 8 vCPUs (AMD EPYC).", "HSE06-D3(BJ) single point in our DFT code, with a search for lower electronic states (155 atoms): 26 s on one H100.", "ωB97M-V single point in our DFT code, with a search for lower electronic states (155 atoms): 77 s on one H100.", "ωB97M-V single point of a molecule in our DFT code, with a search for lower electronic states (5 atoms): 17 s on one H100.", "r²SCAN+rVV10 single point of the bulk crystal in our DFT code, with a search for lower electronic states (30 atoms): 32 s on 16 vCPUs (AMD EPYC).", "rev-vdW-DF2 single point of the bulk crystal in our DFT code, with a search for lower electronic states (30 atoms): 13 s on 16 vCPUs (AMD EPYC).", "RPBE single point of the bulk crystal in our DFT code, with a search for lower electronic states (30 atoms): 12 s on 16 vCPUs (AMD EPYC).", "HSE06-D3(BJ) single point of the bulk crystal in our DFT code, with a search for lower electronic states (30 atoms): 26 s on one H200.", "ωB97M-V single point of the bulk crystal in our DFT code, with a search for lower electronic states (30 atoms): 43 s on one H200."]}